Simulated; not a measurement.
{"formula": "Cd0.75Zn0.25GeP2", "space_group": "I-42d", "property": "random alloy", "of": {"alloy": "Cd1-xZnxGeP2", "x": 0.25}, "method": {"name": "r²SCAN on a special quasirandom cell of 128 atoms, at 0 K and without the entropy of mixing; the gap is HSE06's without spin–orbit coupling, self-consistent on one k-point, plus what a dense mesh adds in the end members, and with degenerate band edges averaged", "program": "The DFT code, and icet 4.0 for the arrangement", "known_error": "In our tests on 14 alloys of tetrahedral semiconductors, the gap (with spin–orbit coupling, where that was calculated) was on average 0.2 eV narrower than the measured one (mostly at low temperature); outside the nitrides the bowing was on average 0.1 eV off, and usually too small; and six alloys' interaction parameters lay on average 0.03 eV from those fitted to phase diagrams, usually above."}, "notes": ["A point with no name holds a band edge of an end member, and in the alloy may lie on a valley's slope.", "The distances are means over each shared site's 4 nearest atoms.", "Our list of phases has no other structure of this formula, so none was compared.", "Coordinates of k are in the reciprocal axes of the conventional cell."], "values": {"band_gap_eV": 1.76, "band_gap_with_spin_orbit_eV": 1.76, "gap_type": "direct", "valence_top_at": "Γ", "conduction_bottom_at": "Γ", "gaps_to_the_conduction_edge_at_other_points_eV": {"zone-boundary point k = (0.5, 0.5, 0)": 1.94, "near k = (0.14, 0, 1)": 2.02}, "bowing_at_this_x_eV": 0.44, "end_members_gaps_in_this_structure_eV": {"CdGeP2": 1.67, "ZnGeP2": 1.89}, "mixing_energy_meV_per_atom": 8.8, "interaction_parameter_eV_per_shared_site": 0.188, "formation_energy_eV_per_atom": -0.192, "density_g_per_cm3": 4.48, "volume_Å3_per_atom": 21.81, "volume_above_vegards_law_percent": 0.0, "mean_nearest_neighbour_distances_Å": {"Cd–P": 2.55, "Zn–P": 2.41}}, "structure": {"cell": {"a": 5.676, "c": 10.834}, "sites": [[{"Cd": 0.75, "Zn": 0.25}, "4a", 0, 0, 0], ["Ge", "4b", 0, 0, 0.5], ["P", "8d", 0.2763, 0.25, 0.125]], "relaxed_in": "r²SCAN", "starting_structure": "one between the relaxed CdGeP2 and ZnGeP2, both begun in the structure of CdGeP2, which is a measured one from the Crystallography Open Database"}, "ground_state": {"method": "r²SCAN", "program": "dft", "energy_above_hull_meV_per_atom": 9}, "notes_on_the_results": {"notes": ["Two conduction states at Γ cross in this series. One is zinc blende's s-like state, which is the lower of the two in CdGeP2. The cations' order folds the other to Γ from zinc blende's zone boundary, and it's the lower in ZnGeP2, whose least gap needn't be at Γ. This cell's edge is the s-like one, by an unfolding of its semilocal levels onto zinc blende, with the shift that HSE06 gives them in the end members. The bowing is taken between the end members' HSE06 gaps to that same state, which are 1.67 eV in CdGeP2 and 2.36 in ZnGeP2.", "The structure is the supercell's average, in CdGeP2's symmetry, and the atoms lie up to 0.16 Å from its sites. A learned potential took the relaxation's first steps, and DFT finished it.", "The formation energy is relative to hcp Cd, hcp Zn, diamond Ge and black P (measured enthalpies start from red P or else from white P, which lies higher)."]}, "run_times": {"this_property": ["r²SCAN single point, 7 runs (8 atoms): from 6 s (75 k-points, spin-polarised) to 13 s (128 k-points) on 4 vCPUs (AMD EPYC), summing to 62 s.", "r²SCAN relaxation, 3 runs (8 atoms): from 6 s (75 k-points, 4 steps) to 7 s (36 k-points, 5 steps) on 4 vCPUs (AMD EPYC), summing to 20 s.", "r²SCAN relaxation (128 atoms, 2×2×2 k-mesh, 4 steps): 2.5 min on 16 vCPUs (AMD EPYC).", "r²SCAN single point with band energies, 6 runs (8 atoms): from 4 s (75 k-points, bands at 3 k-points) to 12 s (75 k-points, bands at 62 k-points) on 4 vCPUs (AMD EPYC), summing to 45 s.", "r²SCAN single point with band energies (128 atoms, 1 k-point, bands at 6 k-points): 70 s on 16 vCPUs (AMD EPYC).", "The learned potential PET-MAD, first guess at the structure, which DFT may not use (8 atoms): 14 s on 4 vCPUs (AMD EPYC).", "The learned potential PET-MAD, relaxations of the shaken end members, with the choice of their supercell (128 atoms): 78 s on 4 vCPUs (AMD EPYC).", "HSE06 single point with band energies, 4 runs (8 atoms, bands at 4 k-points): from 18 s (16 k-points) to 31 s (5×5×5 k-mesh) on 16 vCPUs (AMD EPYC), summing to 95 s.", "icet and the learned potential PET-MAD, search for a special quasirandom structure, and its relaxation to start DFT from (128 atoms): 79 s on 4 vCPUs (AMD EPYC).", "r²SCAN+SOC single point with band energies, 2 runs (8 atoms, 16 k-points, bands at 4 k-points): 14 to 18 s each on 4 vCPUs (AMD EPYC).", "HSE06 single point with unfolded bands (128 atoms, 1 k-point, bands at 3 k-points): 35 min on 32 vCPUs (AMD EPYC).", "HSE06 single point with unfolded bands, 2 runs (8 atoms, 16 k-points, bands at 2 k-points): 89 s to 1.9 min each on 16 vCPUs (Intel Xeon).", "r²SCAN single point with unfolded bands, 3 runs (bands at 2 k-points): from 7 s (8 atoms, 16 k-points) to 6.9 min (128 atoms, 1 k-point) on 16 vCPUs (Intel Xeon), summing to 7.2 min.", "Together these used 23 vCPU-hours.", "Its runs, timed or not, include those on its pure end members."]}}